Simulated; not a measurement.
{"formula": "AgPaVS4", "space_group": "Imma", "property": "relaxed structure and formation energy", "method": {"name": "r²SCAN", "program": "dft", "known_error": "On compounds of Pa to Cm in our tests, with or without rVV10, it missed over 50 measured formation enthalpies by 0.07 to 0.08 eV per atom and 147 volumes by 2.2% on average. Its competing phases and elements may have used any of our builds. Put on one zero, their energies agreed within 0.13 meV per atom in nine of ten, but about one magnetic run in fifty ended in another state."}, "notes": ["A learned potential took the relaxation's first steps, and DFT finished it. No distortion of lower symmetry was looked for, except any that an order of spins or orbitals brings, so the crystal may be unstable against one.", "The values with spin–orbit coupling rest on a further run, with no atom moved and the spins started along c. All the others leave it out. With Pa to Cm we haven't tested the coupling's effect on the formation energy against measurement, and it can differ much between functionals and between programs.", "The hull is built from a list of measured and predicted phases of these elements, in the same method. Most of those were relaxed by a learned potential and then loosely by DFT, which in a few left the potential's cell as it was.", "In our tests the cohesive energies of 22 transition metals missed by 0.4 eV per atom on average, and a compound carries its elements' errors in proportion.", "In our tests the cohesive energies of Th to Cm missed by up to 1 eV per atom.", "A label such as S1 counts that element's sites, in the structure's order.", "Our list of phases has no other structure of this formula, so none was compared.", "Few compounds of Pa have been made, so a missing competing phase is likelier than usual.", "Protactinium has no stable isotope, so this crystal is radioactive.", "Its gap is called direct or indirect in the zone of the magnetic cell, which is 4 times as large as the crystal's primitive cell and folds its bands.", "With spin–orbit coupling a gap in r²SCAN is usually too narrow, so it needn't be nearer the real one than the gap without.", "r²SCAN can choose the wrong magnetic order, or give one to a crystal that really has none."], "caution": "Some of these results are doubtful; see the notes after them.", "values": {"formation_energy_eV_per_atom": -1.343, "energy_above_hull_meV_per_atom": 0, "cohesive_energy_eV_per_atom": 5.02, "band_gap_eV": 0.53, "gap_is_direct": false, "least_direct_gap_eV": 0.58, "density_g_per_cm3": 5.65, "volume_Å3_per_atom": 21.76, "magnetic_order": "antiferromagnetic", "kind_of_order_is_decided_in_this_method": true, "net_moment_μB_per_formula_unit": 0.0, "formation_energy_with_spin_orbit_eV_per_atom": -1.35, "band_gap_with_spin_orbit_eV": 0.41, "dimensions_of_bonding": 3, "is_polar": false, "nearest_neighbours_Å": {"Ag–S": 2.49, "V–S": 2.51, "Pa–S": 2.62}, "neighbours": {"Ag": "4 S (2 at 2.49 and 2 at 2.64 Å) [AgS₄, with angles of 96, 100 and 149°]", "Pa": "6 S (2 at 2.62 and 4 at 2.69 Å) [PaS₆ octahedron, angles 81 to 99°]", "V": "6 S at 2.51 Å [VS₆ octahedron, angles 84 to 96°]", "S1": "1 Ag at 2.49 Å, 2 V at 2.51 Å and 1 Pa at 2.62 Å", "S2": "1 V at 2.51 Å, 1 Ag at 2.64 Å and 2 Pa at 2.69 Å"}, "shortest_distances_of_other_pairs_Å": {"V–V": 3.72, "Pa–V": 3.73, "Ag–Pa": 3.85}, "lowest_mixture_of_other_formulas": [{"formula": "AgPaS3", "space_group": "Cmcm", "share_of_atoms": 0.357, "formation_energy_eV_per_atom": -1.292, "structure_is_from": "our own calculations"}, {"formula": "Pa2VS6", "space_group": "P2_1/c", "share_of_atoms": 0.321, "formation_energy_eV_per_atom": -1.709, "structure_is_from": "Alexandria"}, {"formula": "V3S4", "space_group": "C2/m", "share_of_atoms": 0.25, "formation_energy_eV_per_atom": -1.304, "structure_is_from": "the Materials Project"}, {"formula": "Ag", "share_of_atoms": 0.071}], "energy_above_that_mixture_meV_per_atom": -6}, "structure": {"cell": {"a": 7.444, "b": 8.148, "c": 10.048}, "sites": [["Ag", "4e", 0, 0.25, 0.6743], ["Pa", "4a", 0, 0, 0], ["V", "4c", 0.25, 0.25, 0.25], ["S", "8h", 0, 0.044, 0.2586], ["S", "8i", 0.2355, 0.25, 0.0009]], "relaxed_in": "r²SCAN", "before_relaxation": {"source": "a calculated one from the Alexandria database", "space_group": "Imma", "cell": {"a": 7.545, "b": 8.104, "c": 9.968}, "sites": [["Ag", "4e", 0, 0.25, 0.6742], ["Pa", "4a", 0, 0, 0], ["V", "4c", 0.25, 0.25, 0.25], ["S", "8h", 0, 0.0495, 0.2621], ["S", "8i", 0.235, 0.25, 0.0013]]}}, "notes_on_the_results": {"notes": ["Through its 4 S, Ag shares corners with 6 Pa and 6 V. Through its 6 S, Pa shares edges with 2 Pa and 4 V, and corners with 6 Ag. Through its 6 S, V shares edges with 4 Pa and 2 V, and corners with 6 Ag.", "The formation energy is relative to fcc Ag, tetragonal Pa, bcc V and orthorhombic S₈.", "In its magnetic order, a distortion shifts atoms by up to 0.03 Å, which is averaged out in the structure that is given.", "Spin–orbit coupling changes the gap by at most a third, and on average narrows the direct gaps by under a third of the least one, so the bands are taken not to be inverted by it. Its band edges weren't searched for again with spin–orbit coupling, so its gap with that may be too wide.", "Without a U, the gap in r²SCAN of a compound with moments on an open d shell can be several times too narrow."]}, "run_times": {"relaxation_and_ground_state": ["The learned potential PET-OMat, first guess at the structure, which DFT may not use (14 atoms): 8 s on 4 vCPUs (AMD EPYC).", "r²SCAN single point, 7 runs (14 atoms): from 10 s (45 k-points, light settings) to 27 s (4×4×4 k-mesh, spin-polarised, light settings) on 4 vCPUs (Intel Xeon), summing to 2.4 min.", "r²SCAN single point, 10 runs (spin-polarised): from 10 s (14 atoms, 5×5×5 k-mesh) to 50 s (56 atoms, 32 k-points) on 16 vCPUs, summing to 3.9 min.", "r²SCAN relaxation, 3 runs (spin-polarised): from 33 s (14 atoms, 4×4×4 k-mesh, 7 steps) to 52 s (28 atoms, 32 k-points, 6 steps) on 16 vCPUs, summing to 2.2 min.", "r²SCAN single point with band energies, 3 runs (56 atoms, spin-polarised): from 46 s (12 k-points, bands at 10 k-points) to 87 s (32 k-points, bands at 48 k-points) on 16 vCPUs, summing to 3.4 min.", "r²SCAN+SOC single point with band energies (56 atoms, 12 k-points, bands at 10 k-points): 5.4 min on 16 vCPUs (Intel Xeon).", "Together these used 4.1 vCPU-hours."]}}